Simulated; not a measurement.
{"formula": "Y2O2(SO4)", "space_group": "C2/c", "property": "electronic permittivity and Born charges", "method": {"name": "HSE06 perturbation theory, with the ions held, on the structure from r²SCAN", "program": "dft", "known_error": "In our tests of HSE06 on 19 crystals without moments, the electronic permittivity was typically 2% from the measured one, and at worst 35% too low."}, "notes": ["The indices and the reflectance, at normal incidence, hold well below the gap and above the vibrations, and the polarisability is by Clausius and Mossotti's relation. A single permittivity is a mean over directions, and the single index and the reflectance follow from the mean electronic permittivity. The principal indices are listed lowest first, and the birefringence is their spread.", "Tensors have x along a and y in the plane of a and b, and a Born tensor is that of the atom at its site's listed position, with a row for each direction of the field. An element's sites are numbered in the structure's order.", "The structure's stability wasn't tested in HSE06.", "The remaining notes are on the crystal's structure and ground state.", "The gap in r²SCAN is typically 20 to 30% too narrow, by our tests."], "structure": {"cell": {"a": 13.374, "b": 4.154, "c": 8.022, "beta": 108.01}, "sites": [["Y", "8f", 0.1718, 0.0092, 0.0847], ["S", "4e", 0, 0.4443, 0.25], ["O", "8f", 0.0002, 0.2322, 0.3996], ["O", "8f", 0.095, 0.3557, 0.7986], ["O", "8f", 0.2453, 0.4807, 0.623]], "relaxed_in": "r²SCAN", "starting_structure": "a calculated one from the Open Quantum Materials Database"}, "values": {"electronic_permittivity": 3.37, "refractive_index": 1.84, "principal_refractive_indices": [1.787, 1.856, 1.861], "birefringence": 0.073, "reflectance_below_the_gap": 0.087, "electronic_polarisability_Å3_per_formula_unit": 11.2, "electronic_permittivity_tensor": [[3.22, 0, -0.07], [0, 3.46, 0], [-0.07, 0, 3.43]], "born_charges_e": [{"site": "Y", "mean": 3.8, "tensor": [[3.47, -0.04, -0.15], [-0.05, 4.0, -0.21], [-0.16, 0, 3.94]]}, {"site": "S", "mean": 3.87, "tensor": [[3.87, 0, 0.01], [0, 3.88, 0], [0.04, 0, 3.87]]}, {"site": "O1", "mean": -1.7, "tensor": [[-1.59, -0.23, 0.13], [-0.22, -1.6, 0.66], [0.13, 0.71, -1.92]]}, {"site": "O2", "mean": -1.66, "tensor": [[-2.0, 0.66, -0.26], [0.61, -1.6, 0.23], [-0.26, 0.24, -1.38]]}, {"site": "O3", "mean": -2.38, "tensor": [[-1.82, -0.1, 0.27], [-0.06, -2.73, -0.1], [0.27, 0, -2.58]]}]}, "ground_state": {"method": "r²SCAN", "program": "dft", "energy_above_hull_meV_per_atom": 0, "magnetic_order": "none"}, "run_times": {"this_property": ["HSE06 single point (18 atoms, 16 k-points): 9 s on 16 vCPUs (AMD EPYC).", "HSE06 DFPT permittivity and Born charges with their ground state (18 atoms, 16 k-points, further k-points of its own for the field's response): 49 s on 16 vCPUs (AMD EPYC).", "Together these used 15 vCPU-minutes."]}}